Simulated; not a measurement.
{"formula": "Rb2SrPbBr6", "space_group": "P2_1/c", "property": "relaxed structure and formation energy", "method": {"name": "r²SCAN+rVV10", "program": "dft"}, "notes": ["A learned potential took the relaxation's first steps, and DFT finished it. No distortion of lower symmetry was looked for, except any that an order of spins or orbitals brings, so the crystal may be unstable against one.", "The values with spin–orbit coupling rest on a further run, with no atom moved. All the others leave it out. In our tests on four compounds of Pb, formation energies lay 0.12 eV per atom below measured enthalpies on average without the coupling, and 0.03 below with it.", "The hull is built from a list of measured and predicted phases of these elements, in the same method. Most of those were relaxed by a learned potential and then loosely by DFT, which in a few left the potential's cell as it was.", "Without spin–orbit coupling, which lowers free atoms of Tl, Pb, Bi and Po, the cohesive energy is too high.", "A label such as Br1 counts that element's sites, in the structure's order.", "The formation energy is relative to bcc Rb, fcc Sr (ferromagnetic in r²SCAN+rVV10, unlike the real metal; the moments lower that metal by about 8 meV per Sr atom), fcc Pb and solid Br₂.", "Our list of phases has no other structure of this formula, so none was compared.", "Without spin–orbit coupling, the gap in r²SCAN+rVV10 of a halide of Tl or Pb is typically about 10% too narrow.", "With spin–orbit coupling a gap in r²SCAN+rVV10 is usually too narrow, so it needn't be nearer the real one than the gap without."], "values": {"formation_energy_eV_per_atom": -1.84, "energy_above_hull_meV_per_atom": 27, "cohesive_energy_eV_per_atom": 3.4, "band_gap_eV": 4.29, "gap_is_direct": false, "least_direct_gap_eV": 4.36, "density_g_per_cm3": 4.23, "volume_Å3_per_atom": 37.11, "magnetic_order": "none", "formation_energy_with_spin_orbit_eV_per_atom": -1.809, "band_gap_with_spin_orbit_eV": 3.44, "least_direct_gap_with_spin_orbit_eV": 3.52, "dimensions_of_bonding": 3, "is_polar": false, "nearest_neighbours_Å": {"Pb–Br": 3.0, "Sr–Br": 3.0, "Rb–Br": 3.39}, "neighbours": {"Rb": "8 Br at 3.39 to 3.99 Å [1 more Br at 4.60 Å]", "Sr": "6 Br (2 at 3.00 and 4 at 3.03 Å) [SrBr₆ octahedron]", "Pb": "6 Br (2 at 3.00 and 4 at 3.02 Å) [PbBr₆ octahedron]", "Br1": "1 Pb at 3.00 Å, 1 Sr at 3.00 Å and 2 Rb at 3.39 and 3.40 Å", "Br2": "1 Pb at 3.02 Å, 1 Sr at 3.03 Å and 3 Rb (1 at 3.42, 1 at 3.63 and 1 at 3.99 Å)", "Br3": "1 Pb at 3.02 Å, 1 Sr at 3.03 Å and 3 Rb (1 at 3.42, 1 at 3.62 and 1 at 3.94 Å)"}, "lowest_mixture_of_other_formulas": [{"formula": "RbSr2Br5", "space_group": "P2_1/c", "share_of_atoms": 0.4, "formation_energy_eV_per_atom": -2.347, "structure_is_from": "the Materials Project"}, {"formula": "Rb4PbBr6", "space_group": "R-3c", "share_of_atoms": 0.314, "formation_energy_eV_per_atom": -1.75, "structure_is_from": "the Materials Project"}, {"formula": "RbPb2Br5", "space_group": "I4/mcm", "share_of_atoms": 0.286, "formation_energy_eV_per_atom": -1.324, "structure_is_from": "the Materials Project"}], "energy_above_that_mixture_meV_per_atom": 27}, "structure": {"cell": {"a": 7.717, "b": 8.438, "c": 13.708, "beta": 123.76}, "sites": [["Rb", "4e", 0.2862, 0.0896, 0.7508], ["Sr", "2a", 0, 0, 0], ["Pb", "2d", 0.5, 0, 0.5], ["Br", "4e", 0.1341, 0.032, 0.251], ["Br", "4e", 0.2365, 0.6906, 0.0569], ["Br", "4e", 0.3772, 0.1906, 0.0564]], "relaxed_in": "r²SCAN+rVV10", "before_relaxation": {"source": "a calculated one from the Alexandria database", "space_group": "P2_1/c", "cell": {"a": 8.067, "b": 8.497, "c": 14.113, "beta": 124.54}, "sites": [["Rb", "4e", 0.2769, 0.0742, 0.7508], ["Sr", "2a", 0, 0, 0], ["Pb", "2d", 0.5, 0, 0.5], ["Br", "4e", 0.1406, 0.0342, 0.2506], ["Br", "4e", 0.2516, 0.6998, 0.0565], ["Br", "4e", 0.3616, 0.1997, 0.0561]]}}, "notes_on_the_results": {"notes": ["Through its 6 Br, Sr shares corners with 6 Pb. Through its 6 Br, Pb shares corners with 6 Sr. That count leaves out Rb.", "No moments survive from a start with parallel spins.", "The band gap is indirect, from the zone-boundary point k = (0, 0.5, 0.5) to the zone-boundary point k = (0.5, 0, 0). The least direct gap lies at the zone-boundary point k = (0.5, 0, 0). Here k is in the reciprocal axes of the conventional cell."], "on_the_method": {"known_error": "On compounds with a large volume per atom in our tests, it missed measured formation enthalpies by 0.06 eV per atom and volumes by 1.7% on average. Its competing phases and elements may have used any of our builds. Put on one zero, their energies agreed within 0.13 meV per atom in nine of ten, but about one magnetic run in fifty ended in another state."}}, "run_times": {"relaxation_and_ground_state": ["The learned potential PET-MAD, first guess at the structure, which DFT may not use (20 atoms): 14 s on 4 vCPUs (Intel Xeon).", "r²SCAN+rVV10 single point (20 atoms, 18 k-points, spin-polarised): 10 s on 16 vCPUs (Intel Xeon).", "r²SCAN+rVV10 single point (20 atoms, 8 k-points): 13 s on 4 vCPUs (Intel Xeon).", "r²SCAN+rVV10 relaxation, 2 runs (20 atoms): 14 s (60 k-points, 2 steps) and 24 s (18 k-points, 6 steps) on 16 vCPUs (Intel Xeon).", "r²SCAN+rVV10 single point with band energies, 2 runs (20 atoms, 18 k-points): 12 s (bands at 21 k-points) and 34 s (bands at 57 k-points) on 16 vCPUs (Intel Xeon).", "r²SCAN+rVV10+SOC single point with band energies, 2 runs (20 atoms, 8 k-points): 21 s (bands at 11 k-points) and 30 s (with a search for the band edges over many further k-points) on 16 vCPUs (Intel Xeon).", "Together these used 40 vCPU-minutes."]}}